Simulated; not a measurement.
{"formula": "C8H20Cl4MoO2", "space_group": "P2_1/c", "property": "electric field gradients and quadrupole couplings", "method": {"name": "r²SCAN+rVV10", "program": "dft", "known_error": "In our tests on 74 crystals, none a known magnet or with a U, 83 quadrupole couplings lay typically 10% from the measured ones, but small ones can be far off, and in four salts with nearly degenerate d orbitals Fe's Mössbauer splittings were mostly 1.6 to 3 times too large."}, "notes": ["The gradients are for atoms at rest. Vzz is the tensor's principal value of largest size. A coupling is the size of eQVzz/h, for the isotope's tabulated quadrupole moment Q (Stone, IAEA, INDC(NDS)-0833, 2021). A site's number counts its element's sites in the structure's order.", "The gradients are those of the magnetic state, whose order, uneven filling of the orbitals or slight distortion can give a site a gradient or an asymmetry that the structure's symmetry forbids. Where it makes a site's atoms differ, the largest is given. An NQR line leaves out the hyperfine field of that order, which would split it.", "Our tests had no ²H. Where water or a CH₃, NH₃ or NH₄ group turns, a measured coupling is an average, and can be far smaller.", "The remaining notes are on the crystal's structure and ground state.", "Without a U, the gap in r²SCAN+rVV10 of a compound with moments on an open d shell can be several times too narrow.", "r²SCAN+rVV10 can choose the wrong magnetic order, or give one to a crystal that really has none."], "caution": "The crystal's structure or ground state is in some doubt; see the notes after the results.", "structure": {"cell": {"a": 7.528, "b": 11.042, "c": 9.773, "beta": 120.13}, "sites": [["Mo", "2a", 0, 0, 0], ["H", "4e", 0.038, 0.2497, 0.9117], ["H", "4e", 0.1206, 0.6559, 0.9415], ["H", "4e", 0.1258, 0.5574, 0.0867], ["H", "4e", 0.191, 0.7269, 0.2695], ["H", "4e", 0.3533, 0.6308, 0.1247], ["H", "4e", 0.3127, 0.1199, 0.5737], ["H", "4e", 0.445, 0.535, 0.6708], ["H", "4e", 0.4579, 0.59, 0.9276], ["H", "4e", 0.4743, 0.6896, 0.6407], ["H", "4e", 0.4738, 0.2412, 0.5927], ["C", "4e", 0.1272, 0.7408, 0.1429], ["C", "4e", 0.1871, 0.6416, 0.0684], ["C", "4e", 0.4228, 0.6266, 0.6995], ["C", "4e", 0.4732, 0.1467, 0.6248], ["O", "4e", 0.1981, 0.6396, 0.6233], ["Cl", "4e", 0.1964, 0.0441, 0.8772], ["Cl", "4e", 0.2012, 0.1343, 0.2119]], "relaxed_in": "r²SCAN+rVV10", "starting_structure": "a measured one from the Crystallography Open Database"}, "values": {"sites": {"Mo": {"Vzz_1e21_V_per_m2": -14.5, "asymmetry": 0.46, "isotope": "95Mo", "quadrupole_coupling_size_MHz": 7.72, "highest_NQR_line_MHz": 2.23}, "H1": {"Vzz_1e21_V_per_m2": 2.71, "asymmetry": 0.11, "isotope": "2H", "quadrupole_coupling_size_MHz": 0.187, "highest_NQR_line_MHz": 0.145}, "H2": {"Vzz_1e21_V_per_m2": 2.78, "asymmetry": 0.02, "isotope": "2H", "quadrupole_coupling_size_MHz": 0.192, "highest_NQR_line_MHz": 0.145}, "H3": {"Vzz_1e21_V_per_m2": 2.79, "asymmetry": 0.03, "isotope": "2H", "quadrupole_coupling_size_MHz": 0.193, "highest_NQR_line_MHz": 0.146}, "H4": {"Vzz_1e21_V_per_m2": 2.71, "asymmetry": 0.08, "isotope": "2H", "quadrupole_coupling_size_MHz": 0.187, "highest_NQR_line_MHz": 0.144}, "H5": {"Vzz_1e21_V_per_m2": 2.75, "asymmetry": 0.03, "isotope": "2H", "quadrupole_coupling_size_MHz": 0.19, "highest_NQR_line_MHz": 0.144}, "H6": {"Vzz_1e21_V_per_m2": 2.83, "asymmetry": 0.03, "isotope": "2H", "quadrupole_coupling_size_MHz": 0.196, "highest_NQR_line_MHz": 0.148}, "H7": {"Vzz_1e21_V_per_m2": 2.71, "asymmetry": 0.11, "isotope": "2H", "quadrupole_coupling_size_MHz": 0.187, "highest_NQR_line_MHz": 0.146}, "H8": {"Vzz_1e21_V_per_m2": 2.81, "asymmetry": 0.02, "isotope": "2H", "quadrupole_coupling_size_MHz": 0.194, "highest_NQR_line_MHz": 0.146}, "H9": {"Vzz_1e21_V_per_m2": 2.7, "asymmetry": 0.09, "isotope": "2H", "quadrupole_coupling_size_MHz": 0.186, "highest_NQR_line_MHz": 0.144}, "H10": {"Vzz_1e21_V_per_m2": 2.77, "asymmetry": 0.03, "isotope": "2H", "quadrupole_coupling_size_MHz": 0.192, "highest_NQR_line_MHz": 0.145}, "C1": {"Vzz_1e21_V_per_m2": 5.82, "asymmetry": 0.16}, "C2": {"Vzz_1e21_V_per_m2": 0.82, "asymmetry": 0.13}, "C3": {"Vzz_1e21_V_per_m2": 5.86, "asymmetry": 0.15}, "C4": {"Vzz_1e21_V_per_m2": 0.77, "asymmetry": 0.26}, "O": {"Vzz_1e21_V_per_m2": -16.7, "asymmetry": 0.61, "isotope": "17O", "quadrupole_coupling_size_MHz": 10.3, "highest_NQR_line_MHz": 2.91}, "Cl1": {"Vzz_1e21_V_per_m2": 10.9, "asymmetry": 0.55, "Vzz_axis": "towards a neighbouring Mo", "isotope": "35Cl", "quadrupole_coupling_size_MHz": 21.6, "highest_NQR_line_MHz": 11.3}, "Cl2": {"Vzz_1e21_V_per_m2": 10.9, "asymmetry": 0.61, "Vzz_axis": "towards a neighbouring Mo", "isotope": "35Cl", "quadrupole_coupling_size_MHz": 21.5, "highest_NQR_line_MHz": 11.4}}}, "ground_state": {"method": "r²SCAN+rVV10", "program": "dft", "energy_above_hull_meV_per_atom": 88, "magnetic_order": "ferromagnetic", "kind_of_order_is_decided_in_this_method": false}, "notes_on_the_results": {"notes": ["By Löwdin's projections, Cl1's p orbital along the axis of Vzz holds 1.70 electrons, and the two across it 1.89 each on average; Cl2's p orbital along the axis of Vzz holds 1.70 electrons, and the two across it 1.89 each on average. These counts move charge from anions to cations, so they compare only between sites with like neighbours, and to about 0.03 electron. In our tests an imbalance of under 0.2 electron followed the gradient poorly.", "The remaining notes are on the crystal's structure and ground state.", "Its volume ends 7% smaller than in the measured structure from which it began. The calculation leaves out thermal and zero-point expansion.", "The magnetic order is undecided, since the lowest states are too close to rank with confidence. The spins lie 7.4 Å or more apart and hardly couple, so they would be paramagnetic at all but the lowest temperatures."]}, "run_times": {"this_property": ["r²SCAN+rVV10 single point with electric field gradients (70 atoms, 64 k-points, spin-polarised): 57 s on 16 vCPUs (AMD EPYC).", "r²SCAN+rVV10 single point (70 atoms, 64 k-points, spin-polarised): 3.6 min on 16 vCPUs (Intel Xeon).", "Together these used 73 vCPU-minutes."]}}